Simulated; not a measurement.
{"formula": "TaMnRh2", "space_group": "I4/mmm", "property": "magnetic ground state among collinear orders", "method": {"name": "r²SCAN", "program": "dft", "known_error": "On metals of V to Ni other than oxides and halides in our tests, it told rightly whether a magnet has a net moment or is an antiferromagnet in 82 of 96, made strong magnets' net moments 14% too large on average, and gave moments to 13 of 22 that have no magnetic order. Its competing phases and elements may have used any of our builds. Put on one zero, their energies agreed within 0.13 meV per atom in nine of ten, but about one magnetic run in fifty ended in another state."}, "notes": ["The moments are spins alone, and a site's is that within a sphere whose radius is about 0.4 of its atom's shortest bond.", "The values with spin–orbit coupling rest on a further run, with no atom moved and the spins started along c. All the others leave it out.", "Plain r²SCAN's moments in the antiferromagnetic metals that we tested were about right where the measured ones are large, but 1 to 2 μB too high where those are about 2 μB or less. Plain r²SCAN also gives moments, small or large, to many metals that have no magnetic order."], "caution": "Some of these results are doubtful; see the notes after them.", "structure": {"cell": {"a": 4.136, "c": 6.96}, "sites": [["Ta", "2a", 0, 0, 0], ["Mn", "2b", 0, 0, 0.5], ["Rh", "4d", 0, 0.5, 0.25]], "relaxed_in": "r²SCAN", "starting_structure": "a calculated one from the Alexandria database"}, "values": {"magnetic_order": "antiferromagnetic", "kind_of_order_is_decided_in_this_method": true, "net_moment_μB_per_formula_unit": 0.0, "site_moments_μB": {"Mn": [3.97, -3.97]}, "with_spin_orbit": {"sizes_of_spin_moments_μB": {"Mn": 3.97}}, "without_it_on_the_same_k_points": {"sizes_of_spin_moments_μB": {"Mn": 3.97}}, "list_of_orders": [{"order": "the ground state's order (spins opposed in all of the Mn–Mn pairs at 4.17 Å, half at 4.53 Å and all at 6.87 Å)", "energy_meV_per_magnetic_atom": -16.6}, {"order": "parallel spins", "energy_meV_per_magnetic_atom": 0}, {"order": "spins opposed in none of the Mn–Mn pairs at 4.17 Å, half at 4.53 Å and all at 6.87 Å", "energy_meV_per_magnetic_atom": 6.8}, {"order": "spins opposed in half of the Mn–Mn pairs at 4.17 Å, half at 4.53 Å and all at 6.87 Å", "energy_meV_per_magnetic_atom": 10.8}]}, "ground_state": {"method": "r²SCAN", "program": "dft", "energy_above_hull_meV_per_atom": 0}, "notes_on_the_results": {"notes": ["By their coarse meshes of k-points, the list's energies can be several meV off.", "Spins are opposed in all of the Mn–Mn pairs at 4.14 Å and in half at 4.55 Å. The spins form (111) layers 1.3 Å apart, two up and two down.", "This is the lowest state found from eight collinear starts. The list's distances and energies, per Mn, are from rougher runs with fewer k-points, on the structure relaxed from parallel spins. With the two compared states relaxed and with the full k-points, this state lies 24 meV per Mn below parallel spins. The list leaves out further states, from +24 up."]}}